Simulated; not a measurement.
{"defect": "interstitial H", "place": "1.8 Å into the 4H-SiC from interface 2, 4H-SiC(1-100) under SiO₂", "stack": "SiO₂ on 4H-SiC(1-100)", "series": ["interstitial H in a stack of SiO₂ on 4H-SiC(1-100), by its depth at interface 2, 4H-SiC(1-100) under SiO₂"], "model": "The clean cell has 265 atoms and is 12.3 × 10.1 Å in the plane. It repeats 13 Å of 4H-SiC and 12 Å of amorphous SiO₂, with no vacuum. In the plane the 4H-SiC has r²SCAN's lattice constant (a = 3.078 Å). The film is one small, fully bonded network of about 2.2 g/cm³, which stands in for the glass. Interface 1 has seven Si–O, four C–Si and three C–O bonds to the film. Interface 2 has seven Si–O, five C–Si and two C–O bonds to the film. The cell is one of 48 networks that were annealed by switching bonds under a model of springs, with four H atoms on chosen sorts of site. The learned potential PET-MAD relaxed the lowest, and r²SCAN chose among eight for a low energy, a clean gap, a small field in the channel and a usual density. The cell was aged until 47 anneals and pushes with PET-MAD proposed nothing that r²SCAN put 0.01 eV lower. r²SCAN then relaxed its atoms and its period. A real interface has many local structures, and this is only one.", "method": "Plane-wave PAW DFT in our DFT code, with waves that fade out about a cutoff of 510 eV and end at 561, the one k-point (¼, ¼, ¼) and 0.01 eV of Gaussian smearing. The meta-GGA r²SCAN and the screened hybrid HSE06 each relaxed all the atoms, at a fixed lattice. The learned potential PET-MAD, which knows no charge, relaxed 64 starts near this site and proposed 29 forms. Rough neutral single points, and then the relaxed states' orbitals, suggested which charges could be stable with the Fermi level between about -1.6 and 4.7 eV on HSE06's scale below. No charge past ±4 was tried, nor past ±2 in a cell that differs from the clean one only by an O atom or an added H. r²SCAN relaxed the likeliest forms, and some that were built by rule, with the charge +1, 0 or −1. In each charge that it held, it also relaxed any new form among the lowest two that another learned potential found from those forms and 32 or more distortions. That search had two rounds, whose starts and forms are counted together, repeats included. The second had more and other distortions, and handed up to twice as many forms to r²SCAN. HSE06 relaxed the lowest of them and further starts, with the charge +1, 0 or −1. Each charge's lowest state was then solved again, in every functional, with a free spin and a search for lower electronic states. A charge counts only if it stays at the defect. Its periodic images are removed by this study's own solution of Komsa and Pasquarello's model, with a Gaussian charge and a fitted dipole between layers of calculated permittivity, lined up at the far atoms. As a check, HSE06 relaxed each state again in a cell of twice the area, without that search. A layer's band edges are calculated apart, in the same functional on a k-mesh, and lined up by the potential at its inner atoms. They are the bulk material's, and lack a thin layer's confinement, though a monolayer's are those of the lone sheet. A crystal's have r²SCAN's shift from spin–orbit coupling, which nothing else has, and a glass's lie in the tails of its bands. No energy has vibrations or temperature.", "known_errors": "Against 10 measured levels of dangling bonds at Si and SiC under SiO₂, HSE06 was 0.58 eV off on average (28% of the gap). That failed our check, as it did no better between like cases than predicting no change. On Si its +1/0 levels were on average 0.31 eV too low (28%), and its 0/−1 levels 0.13 eV too high (12%). On SiC those of a C adatom over a second-layer C, which may not be the measured centre, were 2.01 eV too high (62%). On the hollow site, which was tried afterwards, its +1/0 level was 0.43 eV too low (13%), and its 0/−1 level 0.92 eV too high (28%). Against 46 measured levels of main-group defects in bulk crystals, placed in the middle of such stacks' channels, HSE06 gave a value for 43, and was 0.13 eV off on average (7% of the gap). That missed our marks, but beat predicting no change between like cases. Against 24 measured levels of transition metals placed likewise, HSE06 was 0.18 eV off on average (13% of the gap). That passed our check. Against 9 measured levels in insulators, which are less surely assigned, HSE06 gave a value for 7, and was 0.54 eV off on average (8% of the insulator's calculated gap), mostly too low. That missed our marks, but beat predicting no change between like cases. Against 36 measured valence offsets at insulators, HSE06 was 0.73 eV off on average (36% of their size), mostly too low. That missed our marks, but beat predicting no change between like cases. HSE06's isotropic hyperfine couplings were a median of 22% from 9 measured ones. That missed our marks, but beat predicting no change between like cases. A 4×4 k-mesh moved r²SCAN's formation energies of seven defects by up to 0.03 eV (about 1%) in a stack on Si that is 12 Å wide, and a Si vacancy's by 0.18 eV (about 5%) in one of 11 Å. The search for forms had one round unless the method says two, and it can miss a lower one, above all in a glass. After one round, a harder search put some charge over 0.1 eV lower in r²SCAN in 18 of 70 random defects, by 0.55 eV on average (19% of those formation energies) and up to 1.3. After two, a third round did so in 8 of 50 others, by 0.47 eV on average (23% of those formation energies) and up to 1.0. A state with fewer than two unpaired electrons had our DFT code's light search for lower electronic states, and its standard one lowered none of 180 such states. In 139 defects, VASP's r²SCAN levels on the same structures differed by 0.02 eV on average (0.8% of the first layer's HSE06 gap).", "notes": ["In HSE06 these atoms have left their sites in the clean stack, by up to 1.8 Å: in charge 0 and −1, O252. The energies and levels of such a charge include that rearrangement.", "In HSE06's charge 0 and −1 one of the interface's own C–O bonds has broken (C8–O252), which takes up to two electrons. A level that breaks it may be the stack's own, and not the defect's.", "In HSE06's charge +1, 0 and −1 one of the stack's own H atoms has left its bond (Si7–H164), which makes another defect. Its energy and levels include that reaction."], "conventions": "Edges, levels and orbitals count from each functional's own valence edge of 4H-SiC, where that layer comes nearest to the defect. A formation energy has the Fermi level there, and exchanges atoms with H₂ molecules. Atoms keep their numbers in the clean stack. The near atoms' places count from the defect's centre, with z across the layers. Each is at its periodic image nearest that, so a bond may cross the cell's edge. An IAO charge is an atom's charge in our DFT code's intrinsic atomic orbitals. A distortion includes any shift of whole layers against each other, which so small a cell can exaggerate.", "band_edges_eV": {"HSE06": {"4H-SiC": {"valence": 0.0, "conduction": 3.13}, "amorphous SiO₂": {"valence": -2.5, "conduction": 4.98}}, "HISS": {"4H-SiC": {"valence": 0.0, "conduction": 3.67}, "amorphous SiO₂": {"valence": -2.81, "conduction": 5.74}}, "TASK": {"4H-SiC": {"valence": 0.0, "conduction": 2.96}, "amorphous SiO₂": {"valence": -2.29, "conduction": 6.2}}, "r²SCAN": {"4H-SiC": {"valence": 0.0, "conduction": 2.6}, "amorphous SiO₂": {"valence": -2.07, "conduction": 4.29}}, "G₀W₀ from HSE06, in the bulk crystal, on HSE06's scale, with no like correction to the defect's levels": {"known_error": "G₀W₀'s edges aren't shown to be better than the hybrids'. It has no vertex terms or vibrations, its gap of Si is 1.41 eV, or 26% over the 1.12 measured at room temperature, and a start from r²SCAN made seven crystals' gaps 6 to 15% narrower.", "4H-SiC": {"valence": -0.68, "conduction": 3.01}}}, "lowest held charges as the Fermi level rises through the gap of 4H-SiC": {"HSE06": ["+1", "0", "−1"], "HISS": ["+1", "0", "−1"], "TASK": ["+1", "0", "−1"], "r²SCAN": ["+1", "0", "−1"]}, "charge_transition_levels": [{"charges": "+1/0", "eV": {"HSE06": 0.91, "HISS": 1.12, "TASK": 0.15, "r²SCAN": 0.3}, "against 4H-SiC": {"in the gap": ["HSE06", "HISS", "TASK", "r²SCAN"]}, "in_HSE06": {"both_charges_can_be_the_lowest": true, "mass_weighted_distortion_angstrom_root_u": 5.3, "note": "The two charges differ in their bonds, so the distortion and any relaxation energy include that rebonding, which may have a barrier.", "from the edges of 4H-SiC, eV": {"over_valence": 0.91, "under_conduction": 2.23}, "from the edges of amorphous SiO₂, eV": {"over_valence": 3.4, "under_conduction": 4.07}, "at the fixed atoms of charge 0": {"vertical_level_eV": -0.19, "relaxation_energy_eV": 1.1}, "eV in a cell of twice the area": 0.9}}, {"charges": "0/−1", "eV": {"HSE06": 2.03, "HISS": 2.5, "TASK": 1.65, "r²SCAN": 1.67}, "against 4H-SiC": {"in the gap": ["HSE06", "HISS", "TASK", "r²SCAN"]}, "in_HSE06": {"both_charges_can_be_the_lowest": true, "mass_weighted_distortion_angstrom_root_u": 1.8, "from the edges of 4H-SiC, eV": {"over_valence": 2.03, "under_conduction": 1.1}, "from the edges of amorphous SiO₂, eV": {"over_valence": 4.53, "under_conduction": 2.95}, "at the fixed atoms of charge 0": {"vertical_level_eV": 2.72, "relaxation_energy_eV": 0.69}, "at the fixed atoms of charge −1": {"vertical_level_eV": 1.3, "relaxation_energy_eV": 0.73}, "eV in a cell of twice the area": 2.02}}], "U = E(q+1) + E(q−1) − 2E(q), in eV, by q": {"0": {"HSE06": 1.12, "HISS": 1.38, "TASK": 1.5, "r²SCAN": 1.37}}, "charge_states": [{"charge": "+1", "formation_energy_eV": {"HSE06": 0.36, "HISS": 0.06, "r²SCAN": 0.74}, "in_HSE06": {"net_spin_moment_mu_B": 0, "atoms": [{"atom": "H266", "bonds_angstrom": {"Si38": 1.456}, "iao_charge": -0.17}, {"atom": "Si7", "bonds_angstrom": {"C8": 1.815, "O252": 1.818, "C22": 1.828, "C10": 1.833}, "bond_angles_degrees": [50.3, 103.2, 108.7, 118.0, 125.2, 125.5], "iao_charge": 1.26, "iao_charge_in_the_clean_stack": 0.9}, {"atom": "H164", "bonds_angstrom": {"C22": 1.092}, "iao_charge": 0.23, "iao_charge_in_the_clean_stack": -0.08}, {"atom": "C22", "bonds_angstrom": {"H164": 1.092, "Si7": 1.828, "Si21": 1.904, "Si4": 1.906}, "bond_angles_degrees": [100.5, 105.2, 109.2, 109.2, 114.1, 117.2], "iao_charge": -1.01, "iao_charge_in_the_clean_stack": -1.09}, {"atom": "Si38", "bonds_angstrom": {"H266": 1.456, "C54": 1.845, "C48": 1.849, "C40": 1.849}, "bond_angles_degrees": [100.2, 103.2, 106.2, 113.8, 115.0, 116.1], "iao_charge": 0.95, "iao_charge_in_the_clean_stack": 1.05}], "new_bonds_angstrom": {"Si7–O252": 1.82, "C22–H164": 1.09, "Si38–H266": 1.46}, "broken_bonds_angstrom": {"Si7–H164": 2.42, "C22–Si38": 3.39}, "largest_move_of_a_host_atom_angstrom": {"within 5 Å": 1.74, "beyond": 0.44}, "included_correction_for_periodic_images_eV": 0.1, "near_atoms_angstrom": {"H266": [0.18, -0.02, 0.02], "Si38": [0.06, 0.42, 1.4], "C22": [0.02, -0.69, -1.8], "Si7": [1.49, 0.3, -1.34], "Si21": [0.01, -2.3, -0.78], "Si4": [-1.65, 0.22, -1.86], "C48": [-1.53, -0.29, 2.03], "C40": [0.04, 2.27, 1.26], "C54": [1.61, -0.29, 2.11], "Si23": [-0.01, 2.81, -0.51], "C8": [1.54, 2.11, -1.24], "C6": [-1.4, 2.08, -1.57], "H164": [0.17, -1.09, -2.81], "C10": [3.06, -0.37, -0.67], "C31": [-1.51, -2.78, 0.22], "C32": [1.53, -2.79, 0.24], "C16": [-3.08, -0.34, -0.79], "O252": [1.59, 1.54, -2.67]}}, "change of HSE06's formation energy in a cell of twice the area, eV": 0.1, "higher_forms_without_the_electronic_search": {"HSE06": [{"eV_higher": 0.21, "net_spin_moment_mu_B": 0, "new_bonds_angstrom": {"C22–H266": 1.11, "Si38–H266": 1.75}, "broken_bonds_angstrom": {"C22–Si38": 2.29}}], "r²SCAN": [{"eV_higher": 0.19, "net_spin_moment_mu_B": 0, "new_bonds_angstrom": {"C22–H266": 1.11, "Si38–H266": 1.74}, "broken_bonds_angstrom": {"C22–Si38": 2.72}}, {"eV_higher": 0.27, "net_spin_moment_mu_B": 0, "new_bonds_angstrom": {"Si14–H266": 1.83, "Si21–H266": 1.82, "C31–H266": 1.11}}, {"eV_higher": 0.32, "net_spin_moment_mu_B": 0, "new_bonds_angstrom": {"C39–H266": 1.11, "Si50–H266": 1.75}}, {"eV_higher": 0.42, "net_spin_moment_mu_B": 0, "new_bonds_angstrom": {"Si46–H266": 1.72, "C48–H266": 1.11}}]}}, {"charge": "0", "formation_energy_eV": {"HSE06": 1.27, "HISS": 1.19, "r²SCAN": 1.05}, "in_HSE06": {"net_spin_moment_mu_B": 1, "atoms": [{"atom": "H266", "bonds_angstrom": {"Si38": 1.44}, "iao_charge": -0.14}, {"atom": "C8", "bonds_angstrom": {"Si23": 1.792, "Si11": 1.813, "Si7": 1.822}, "bond_angles_degrees": [118.2, 118.6, 120.3], "iao_charge": -0.89, "iao_charge_in_the_clean_stack": -0.58}, {"atom": "Si7", "bonds_angstrom": {"O252": 1.652, "C8": 1.822, "C22": 1.881, "C10": 1.896}, "bond_angles_degrees": [92.5, 99.5, 102.5, 116.1, 121.5, 123.8], "iao_charge": 1.3, "iao_charge_in_the_clean_stack": 0.9}, {"atom": "H164", "bonds_angstrom": {"C22": 1.097}, "iao_charge": 0.22, "iao_charge_in_the_clean_stack": -0.08}, {"atom": "O252", "bonds_angstrom": {"Si168": 1.632, "Si7": 1.652}, "bond_angles_degrees": [118.1], "iao_charge": -0.88, "iao_charge_in_the_clean_stack": -0.66}, {"atom": "C22", "bonds_angstrom": {"H164": 1.097, "Si21": 1.88, "Si7": 1.881, "Si4": 1.889}, "bond_angles_degrees": [99.3, 101.9, 103.3, 113.5, 117.0, 117.8], "iao_charge": -1.03, "iao_charge_in_the_clean_stack": -1.09}, {"atom": "Si38", "bonds_angstrom": {"H266": 1.44, "C40": 1.852, "C48": 1.855, "C54": 1.858}, "bond_angles_degrees": [103.3, 105.3, 105.6, 113.0, 113.1, 115.3], "iao_charge": 0.92, "iao_charge_in_the_clean_stack": 1.05}], "new_bonds_angstrom": {"Si7–O252": 1.65, "C22–H164": 1.1, "Si38–H266": 1.44}, "broken_bonds_angstrom": {"Si7–H164": 2.36, "C8–O252": 2.51, "C22–Si38": 3.34}, "largest_move_of_a_host_atom_angstrom": {"within 5 Å": 1.74, "beyond": 0.55}, "hirshfeld_spins": {"C8": 0.56}, "hyperfine_couplings_MHz": [{"atom": "C8", "isotope": "C-13", "isotropic": 69.3, "principal_values": [3.3, 3.5, 201.1]}, {"atom": "O252", "isotope": "O-17", "isotropic": -20.3, "principal_values": [-43.6, -8.8, -8.6]}, {"atom": "C35", "isotope": "C-13", "isotropic": 30.7, "principal_values": [25.3, 25.5, 41.4]}, {"atom": "Si11", "isotope": "Si-29", "isotropic": 34.9, "principal_values": [33.7, 34.5, 36.5]}], "localised_orbitals": [{"eV": 2.59, "spin": "down", "filling": 0.0, "share_on_the_near_atoms": 0.67, "largest_shares": {"C8": 0.52}}], "included_correction_for_periodic_images_eV": 0.0, "near_atoms_angstrom": {"H266": [0.0, 0.0, 0.0], "Si38": [0.03, 0.42, 1.38], "C22": [0.07, -0.67, -1.78], "Si7": [1.6, 0.41, -1.65], "Si21": [0.03, -2.26, -0.78], "Si4": [-1.61, 0.21, -1.86], "C48": [-1.54, -0.28, 2.07], "C40": [0.03, 2.28, 1.32], "C54": [1.6, -0.28, 2.08], "Si23": [0.02, 2.8, -0.46], "C8": [1.57, 2.13, -1.04], "C6": [-1.33, 2.06, -1.58], "H164": [0.17, -1.1, -2.79], "C31": [-1.49, -2.76, 0.23], "C10": [3.07, -0.33, -0.72], "C16": [-3.06, -0.34, -0.78], "C32": [1.54, -2.77, 0.24], "O252": [1.72, 0.9, -3.23], "Si168": [0.47, 1.71, -3.89], "Si11": [3.14, 2.9, -0.55]}}, "change of HSE06's formation energy in a cell of twice the area, eV": 0.08, "higher_forms_without_the_electronic_search": {"r²SCAN": [{"eV_higher": 0.73, "net_spin_moment_mu_B": 1, "new_bonds_angstrom": {"Si4–O234": 1.66, "Si7–O252": 1.66, "C22–H164": 1.1, "Si38–H266": 1.44}, "broken_bonds_angstrom": {"Si4–C16": 2.94, "C6–O234": 2.49, "Si7–H164": 2.34, "C8–O252": 2.73, "C22–Si38": 3.4}}, {"eV_higher": 0.93, "net_spin_moment_mu_B": 1, "new_bonds_angstrom": {"Si4–O234": 1.67, "C6–H266": 1.11, "Si7–O252": 1.68, "C8–Si168": 2.11, "C22–H164": 1.11}, "broken_bonds_angstrom": {"Si4–C6": 2.38, "Si7–H164": 2.24, "C8–O252": 2.52, "C22–Si38": 3.09, "Si168–O234": 2.85}}, {"eV_higher": 1.11, "net_spin_moment_mu_B": 1, "new_bonds_angstrom": {"Si7–O252": 1.64, "Si7–H266": 1.79, "C22–H266": 1.08}, "broken_bonds_angstrom": {"Si7–C22": 2.75, "C8–O252": 2.43}}, {"eV_higher": 1.75, "net_spin_moment_mu_B": 1, "new_bonds_angstrom": {"C22–H266": 1.11}, "broken_bonds_angstrom": {"C22–Si38": 2.97}}, {"eV_higher": 1.81, "net_spin_moment_mu_B": 1}, {"eV_higher": 1.97, "net_spin_moment_mu_B": 1}]}}, {"charge": "−1", "formation_energy_eV": {"HSE06": 3.3, "HISS": 3.69, "r²SCAN": 2.71}, "in_HSE06": {"net_spin_moment_mu_B": 0, "atoms": [{"atom": "H266", "bonds_angstrom": {"Si38": 1.435}, "iao_charge": -0.13}, {"atom": "Si7", "bonds_angstrom": {"O252": 1.663, "C8": 1.778, "C22": 1.91, "C10": 1.924}, "bond_angles_degrees": [95.0, 98.3, 106.1, 113.0, 120.1, 124.2], "iao_charge": 1.26, "iao_charge_in_the_clean_stack": 0.9}, {"atom": "H164", "bonds_angstrom": {"C22": 1.095}, "iao_charge": 0.22, "iao_charge_in_the_clean_stack": -0.08}, {"atom": "C8", "bonds_angstrom": {"Si23": 1.746, "Si11": 1.766, "Si7": 1.778}, "bond_angles_degrees": [116.5, 117.0, 117.0], "iao_charge": -1.26, "iao_charge_in_the_clean_stack": -0.58}, {"atom": "O252", "bonds_angstrom": {"Si168": 1.64, "Si7": 1.663}, "bond_angles_degrees": [109.7], "iao_charge": -0.91, "iao_charge_in_the_clean_stack": -0.66}, {"atom": "C22", "bonds_angstrom": {"H164": 1.095, "Si21": 1.871, "Si4": 1.879, "Si7": 1.91}, "bond_angles_degrees": [98.5, 101.0, 103.0, 113.4, 116.4, 119.9], "iao_charge": -1.03, "iao_charge_in_the_clean_stack": -1.09}, {"atom": "Si38", "bonds_angstrom": {"H266": 1.435, "C40": 1.847, "C54": 1.863, "C48": 1.865}, "bond_angles_degrees": [102.2, 106.1, 106.5, 113.1, 113.3, 114.4], "iao_charge": 0.91, "iao_charge_in_the_clean_stack": 1.05}], "new_bonds_angstrom": {"Si7–O252": 1.66, "C22–H164": 1.1, "Si38–H266": 1.44}, "broken_bonds_angstrom": {"Si7–H164": 2.38, "C8–O252": 2.6, "C22–Si38": 3.31}, "largest_move_of_a_host_atom_angstrom": {"within 5 Å": 1.86, "beyond": 0.62}, "localised_orbitals": [{"eV": 1.52, "spin": "both", "filling": 1.0, "share_on_the_near_atoms": 0.67, "largest_shares": {"C8": 0.54}}], "included_correction_for_periodic_images_eV": 0.11, "near_atoms_angstrom": {"H266": [-0.03, -0.01, 0.0], "Si38": [0.03, 0.44, 1.36], "C22": [0.07, -0.66, -1.77], "Si21": [0.03, -2.24, -0.78], "Si7": [1.61, 0.47, -1.69], "Si4": [-1.6, 0.21, -1.86], "C48": [-1.54, -0.28, 2.08], "C40": [0.02, 2.28, 1.3], "C54": [1.59, -0.27, 2.08], "Si23": [0.09, 2.78, -0.51], "C6": [-1.34, 2.06, -1.58], "C8": [1.57, 2.18, -1.21], "H164": [0.17, -1.09, -2.77], "C31": [-1.5, -2.76, 0.24], "C16": [-3.06, -0.34, -0.78], "C10": [3.07, -0.32, -0.74], "C32": [1.54, -2.77, 0.23], "O252": [1.71, 0.69, -3.34], "Si168": [0.5, 1.68, -3.84], "Si11": [3.07, 2.87, -0.58]}}, "change of HSE06's formation energy in a cell of twice the area, eV": 0.08, "higher_forms_without_the_electronic_search": {"r²SCAN": [{"eV_higher": 0.12, "net_spin_moment_mu_B": 0, "new_bonds_angstrom": {"Si4–H164": 1.45, "Si7–O252": 1.66, "C22–H266": 1.08}, "broken_bonds_angstrom": {"Si4–C22": 2.84, "Si7–H164": 2.92, "C8–O252": 2.6}}, {"eV_higher": 0.89, "net_spin_moment_mu_B": 0, "new_bonds_angstrom": {"Si4–H266": 1.78, "Si37–H266": 1.76, "Si38–H266": 1.83}}, {"eV_higher": 2.6, "net_spin_moment_mu_B": 0, "new_bonds_angstrom": {"C22–H266": 1.1}, "broken_bonds_angstrom": {"C22–Si38": 3.1}}]}}], "agreement_of_the_functionals": {"formation_energies_of_one_sign": "3 of 3"}, "run_times": ["r²SCAN relaxation in our DFT code, 20 runs (265 to 266 atoms): 40 to 759 s each on 16 vCPUs (AMD EPYC, Intel Xeon).", "search of the defect's forms with the learned potential PET-MAD, 2 runs (266 atoms): 553 to 772 s each on 16 vCPUs (AMD EPYC).", "r²SCAN single point with a search for lower states in our DFT code, 4 runs (265 to 266 atoms): 95 to 296 s each on 16 vCPUs (AMD EPYC, Intel Xeon).", "r²SCAN rough single points on the proposed forms in our DFT code, 8 runs (266 atoms): 40 to 198 s each on 16 vCPUs (AMD EPYC, Intel Xeon).", "relaxations with a learned potential, and not DFT, 6 runs (266 atoms): 8 to 16 s each on one shared H100.", "HSE06 relaxation in our DFT code, 5 runs (265 to 266 atoms): 244 to 1,161 s each on 16 vCPUs (AMD EPYC, AMD EPYC 9755, Intel Xeon).", "HSE06 single point with a search for lower states in our DFT code (265 atoms): 29 s on one H200.", "HSE06 single point with a search for lower states in our DFT code, 6 runs (266 atoms): 391 to 995 s each on 32 vCPUs (AMD EPYC, Intel Xeon).", "HISS single point with a search for lower states in our DFT code, 3 runs (266 atoms): 466 to 555 s each on 32 vCPUs (AMD EPYC, Intel Xeon).", "HISS single point with a search for lower states in our DFT code (265 atoms): 60 s on one H100.", "TASK single point with a search for lower states in our DFT code, 4 runs (265 to 266 atoms): 78 to 242 s each on 16 vCPUs (AMD EPYC, Intel Xeon).", "HSE06 relaxation in our DFT code, 2 runs (530 to 531 atoms): 26 to 48 s each on one H100.", "HSE06 relaxation in our DFT code, 2 runs (531 atoms): 563 to 2,349 s each on 32 vCPUs (AMD EPYC, Intel Xeon)."]}